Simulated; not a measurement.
{"formula": "RbNaCuBr4", "space_group": "P-1", "property": "electric field gradients and quadrupole couplings", "method": {"name": "r²SCAN+U+rVV10 (U = 3 eV on Cu)", "program": "dft", "known_error": "In our tests on 74 crystals, none a known magnet or with a U, 83 quadrupole couplings lay typically 10% from the measured ones, but small ones can be far off, and in four salts with nearly degenerate d orbitals Fe's Mössbauer splittings were mostly 1.6 to 3 times too large."}, "notes": ["The gradients are for atoms at rest. Vzz is the tensor's principal value of largest size. A coupling is the size of eQVzz/h, for the isotope's tabulated quadrupole moment Q (Stone, IAEA, INDC(NDS)-0833, 2021). A site's number counts its element's sites in the structure's order.", "The gradients are those of the magnetic state, whose order, uneven filling of the orbitals or slight distortion can give a site a gradient or an asymmetry that the structure's symmetry forbids. Where it makes a site's atoms differ, the largest is given. An NQR line leaves out the hyperfine field of that order, which would split it.", "The remaining notes are on the crystal's structure and ground state.", "In our tests on five chlorides and bromides, the gap in r²SCAN with a U was up to 1.5 eV too narrow.", "r²SCAN+U+rVV10 can choose the wrong magnetic order, or give one to a crystal that really has none.", "With a U, an order of the d orbitals can distort a crystal far more than it really does."], "caution": "Some of these results are doubtful; see the notes after them.", "values": {"sites": {"Rb": {"Vzz_1e21_V_per_m2": 1.68, "asymmetry": 0.54, "isotope": "87Rb", "quadrupole_coupling_size_MHz": 5.41, "highest_NQR_line_MHz": 2.84}, "Na": {"Vzz_1e21_V_per_m2": -0.39, "asymmetry": 0.84, "isotope": "23Na", "quadrupole_coupling_size_MHz": 0.983, "highest_NQR_line_MHz": 0.546}, "Cu": {"Vzz_1e21_V_per_m2": -12.3, "asymmetry": 0.33, "Vzz_axis": "at 69° to its shortest bond (to Br)", "isotope": "63Cu", "quadrupole_coupling_size_MHz": 65.3, "highest_NQR_line_MHz": 33.2}, "Br1": {"Vzz_1e21_V_per_m2": 23.8, "asymmetry": 0.31, "isotope": "79Br", "quadrupole_coupling_size_MHz": 178, "highest_NQR_line_MHz": 90.4}, "Br2": {"Vzz_1e21_V_per_m2": 25.2, "asymmetry": 0.22, "isotope": "79Br", "quadrupole_coupling_size_MHz": 188, "highest_NQR_line_MHz": 94.9}, "Br3": {"Vzz_1e21_V_per_m2": 27.0, "asymmetry": 0.39, "isotope": "79Br", "quadrupole_coupling_size_MHz": 201, "highest_NQR_line_MHz": 103}, "Br4": {"Vzz_1e21_V_per_m2": 23.7, "asymmetry": 0.25, "isotope": "79Br", "quadrupole_coupling_size_MHz": 177, "highest_NQR_line_MHz": 89.3}}}, "structure": {"cell": {"a": 6.982, "b": 7.475, "c": 8.839, "alpha": 104.84, "beta": 104, "gamma": 93.57}, "sites": [["Rb", "2i", 0.1812, 0.1786, 0.3573], ["Na", "2i", 0.2165, 0.382, 0.8937], ["Cu", "2i", 0.3404, 0.7066, 0.2396], ["Br", "2i", 0.1109, 0.7784, 0.0183], ["Br", "2i", 0.1134, 0.6487, 0.388], ["Br", "2i", 0.3869, 0.0669, 0.721], ["Br", "2i", 0.4996, 0.5683, 0.7764]], "relaxed_in": "r²SCAN+U+rVV10 (U = 3 eV on Cu)", "starting_structure": "a calculated one from the Alexandria database"}, "ground_state": {"method": "r²SCAN+U+rVV10", "program": "dft", "energy_above_hull_meV_per_atom": 48, "magnetic_order": "antiferromagnetic"}, "notes_on_the_results": {"notes": ["By Löwdin's projections, Cu's d orbitals hold 9.53 electrons, and dxy + dx²−y² − (dxz + dyz)/2 − dz² is −0.43, with z along the axis of Vzz. These counts move charge from anions to cations, so they compare only between sites with like neighbours, and to about 0.03 electron. A positive imbalance makes Vzz more positive, but uneven p orbitals, which aren't counted, often outweigh it.", "Where the asymmetry is near 1, Vzz's sign and axis say little.", "The remaining notes are on the crystal's structure and ground state.", "The crystal's relaxation began in space group P2_1/m with 14 atoms in the primitive cell, and didn't keep that symmetry.", "Against the structure on which the magnetic orders were first compared, the lowest one's relaxation strains the crystal by up to 16.9% and shifts atoms by up to 0.99 Å.", "The electrons with a U may settle in several states, and this is the lowest that a search found in this cell."]}, "run_times": {"this_property": ["r²SCAN+U+rVV10 single point with electric field gradients (28 atoms, 60 k-points, spin-polarised): 5.0 min on 16 vCPUs (Intel Xeon).", "r²SCAN+U+rVV10 single point (28 atoms, 60 k-points, spin-polarised): 6.4 min on 16 vCPUs (Intel Xeon).", "Together these used 3.0 vCPU-hours."]}}